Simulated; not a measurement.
{"formula": "Rb2CdSbH", "space_group": "P2_1/m", "property": "spin–orbit splittings at the band edges", "method": {"name": "r²SCAN with spin–orbit coupling", "program": "dft", "known_error": "In our tests on 11 semiconductors with no atom heavier than tellurium, r²SCAN's split-off energies were typically 5% under the measured ones (in Carrier and Wei, arXiv:cond-mat/0403409), while its gaps are usually too narrow, and its spin splittings have had only one test against measurement (Sakano et al., arXiv:1205.3005)."}, "notes": ["The bands, and so the gap, were made self-consistent with spin–orbit coupling, with no atom moved.", "The crystal has an inversion, which with time reversal keeps every level twofold, so no band's spins are split.", "Coordinates of k are in the reciprocal axes of the conventional cell.", "The remaining notes are on the crystal's structure and ground state.", "The gap in r²SCAN+rVV10 is typically 20 to 30% too narrow, by our tests."], "structure": {"cell": {"a": 7.515, "b": 4.746, "c": 9.85, "beta": 108.06}, "sites": [["Rb", "2e", 0.1838, 0.25, 0.4003], ["Rb", "2e", 0.2169, 0.25, 0.9576], ["Cd", "2e", 0.5517, 0.25, 0.7544], ["Sb", "2e", 0.6515, 0.25, 0.2905], ["H", "2e", 0.8123, 0.25, 0.8276]], "relaxed_in": "r²SCAN+rVV10", "starting_structure": "a calculated one from the Alexandria database"}, "values": {"r²SCAN_gap_without_the_coupling_eV": 1.73, "r²SCAN_gap_with_the_coupling_eV": 1.72, "valence_top_at": "near k = (0.5, 0.35, 0)", "conduction_bottom_at": "zone-boundary point k = (0.5, 0, 0)", "valence_spin_splitting_meV": 0, "valence_spin_splitting_coefficient_α_eV_Å": 0, "conduction_spin_splitting_meV": 0, "conduction_spin_splitting_coefficient_α_eV_Å": 0}, "ground_state": {"method": "r²SCAN+rVV10", "program": "dft", "energy_above_hull_meV_per_atom": 14, "magnetic_order": "none"}, "notes_on_the_results": {"notes": ["Without the coupling, neither edge is a threefold level that lies clear of the other bands, so no split-off energy is given."]}, "run_times": {"this_property": ["r²SCAN single point, 2 runs (10 atoms): 5 s (36 k-points) and 7 s (120 k-points) on 4 vCPUs (AMD EPYC).", "r²SCAN single point with band energies (10 atoms, 36 k-points, bands at 73 k-points): 7 s on 16 vCPUs (AMD EPYC).", "r²SCAN single point with band energies (10 atoms, 36 k-points, bands at 40 k-points): 9 s on 4 vCPUs (AMD EPYC).", "r²SCAN+SOC single point with band energies (10 atoms, 36 k-points, with a search for the band edges over many further k-points): 15 s on 16 vCPUs (Intel Xeon).", "Together these used 7.3 vCPU-minutes."]}}